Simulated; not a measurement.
{"formula": "Li2(BF4)F", "space_group": "I4_1/amd", "property": "spin–orbit splittings at the band edges", "method": {"name": "r²SCAN with spin–orbit coupling", "program": "dft", "known_error": "In our tests on 11 semiconductors with no atom heavier than tellurium, r²SCAN's split-off energies were typically 5% under the measured ones (in Carrier and Wei, arXiv:cond-mat/0403409), while its gaps are usually too narrow, and its spin splittings have had only one test against measurement (Sakano et al., arXiv:1205.3005)."}, "notes": ["The bands, and so the gap, were made self-consistent with spin–orbit coupling, with no atom moved.", "The crystal has an inversion, which with time reversal keeps every level twofold, so no band's spins are split.", "Coordinates of k are in the reciprocal axes of the conventional cell.", "The remaining notes are on the crystal's structure and ground state.", "The gap of a halide in r²SCAN is typically 25 to 35% too narrow, by our tests."], "values": {"r²SCAN_gap_without_the_coupling_eV": 8.64, "r²SCAN_gap_with_the_coupling_eV": 8.64, "valence_top_at": "zone-boundary point k = (0, 0, 1)", "conduction_bottom_at": "Γ", "valence_spin_splitting_meV": 0, "valence_spin_splitting_coefficient_α_eV_Å": 0, "conduction_spin_splitting_meV": 0, "conduction_spin_splitting_coefficient_α_eV_Å": 0}, "structure": {"origin_choice": 2, "cell": {"a": 5.171, "c": 11.841}, "sites": [["Li", "8c", 0, 0, 0], ["B", "4b", 0, 0.25, 0.375], ["F", "4a", 0, 0.75, 0.125], ["F", "16h", 0, 0.0275, 0.3079]], "relaxed_in": "r²SCAN", "starting_structure": "a calculated one from the Materials Project"}, "ground_state": {"method": "r²SCAN", "program": "dft", "energy_above_hull_meV_per_atom": 29, "magnetic_order": "none"}, "notes_on_the_results": {"notes": ["Without the coupling, neither edge is a threefold level that lies clear of the other bands, so no split-off energy is given."]}, "run_times": {"this_property": ["r²SCAN+SOC single point with band energies (16 atoms, 75 k-points, with a search for the band edges over many further k-points): 8 s on 16 vCPUs (AMD EPYC)."]}}